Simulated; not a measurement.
{"material": "amorphous SiO₂/largely crystalline HfO₂ with an oxide layer of 75% Ce and 25% Ga", "family": "dipole layers between amorphous silica and largely crystalline hafnia", "design": {"dopant": "Ce", "codopant": "Ga", "share": 25}, "added_cations_1e14_per_cm2": {"Ce": 5.44, "Ga": 1.81}, "method": "Learned potentials made this structure. NEP89 quenched the two films, and PET-MAD relaxed them, and then, with every mass set to 25 u, melted the middle of the stack at 5000 K, held it at 3200 K for 4.5 ps, cooled it to 1400 K in 9 ps and then to 100 K, and relaxed it. r²SCAN at 500 eV (PAW, Γ point, dipole correction) then relaxed it for up to 12 steps, towards 0.12 eV/Å. Atoms tagged 0 stayed where the potentials put them, and those tagged 2 moved as one body. The undoped stacks' and crystalline oxides' values were calculated beforehand in the DFT code, with the same PAW files. A threshold shift is the vacuum step of a blank, which is the same stack with a layer of HfO₂, less this stack's.", "check_against_measurements": "This method missed its check: for six elements, differences between mean shifts were 0.32 V off, where 0.25 was allowed and predicting no change gives 0.44. That supports a large change's direction, and not its size. The other quantities are unchecked. No measured shift was compared for Ce. No measured shift was compared for Ga.", "limits": "There is no silicon channel, gate metal or fixed charge, and the layer was put at the interface by hand. The potentials have no explicit long-range electrostatics. PET-MAD's energies favour large dipoles more than r²SCAN's do, so it probably exaggerates differences between layers. The slab's free faces can set its gap. The melt's height is fixed by an assumed volume for each oxide, which the added thickness mostly repeats.", "note": "This is one small glass. Its step scatters from glass to glass by 0.6 to 1.2 V, depending on the layer, so only the mean of many is a prediction. A state's shares are as the DFT code divides it among the atoms, and another division would give other shares.", "zero_of_the_shifts": "The blank only adds HfO₂ to HfO₂, which should shift nothing, yet its vacuum step lies 0.26 ± 0.05 V from that of the stack with no layer, for an unknown cause. So the zero of these shifts is unsure by about that much, and those from the blank were mostly more negative than the measured ones.", "threshold_shift_of_all_cells_V": {"mean": -0.463, "standard_error": 0.065, "cells": 123, "mean_from_the_stack_with_no_layer": -0.201}, "r2SCAN": {"vacuum_step_hafnia_less_silica_eV": -0.849, "slab_gap_eV": 1.627, "highest_filled_state_shares": {"Si": 0.0, "O": 0.95, "Hf": 0.04, "Ce": 0.0, "Ga": 0.0}, "lowest_empty_state_shares": {"Si": 0.0, "O": 0.04, "Hf": 0.0, "Ce": 0.96, "Ga": 0.0}, "threshold_shift_V": -0.112, "largest_force_left_eV_per_angstrom": 0.09, "dopants": {"Ce": {"effective_coordination_number": 4.94, "oxygen_bond_angstrom": 2.226, "share_of_its_oxygens_on_Si": 0.38, "share_of_its_oxygens_on_Hf": 0.58}, "Ga": {"effective_coordination_number": 3.97, "oxygen_bond_angstrom": 1.848, "share_of_its_oxygens_on_Si": 0.38, "share_of_its_oxygens_on_Hf": 0.5}}, "Si_O_Si_bridges": 41, "oxygens_on_one_Si": 15, "O_O_bonds": 0}, "structure_from_the_learned_potentials": {"cell_angstrom": [10.5, 10.5, 29.0], "elements": "Si O Si O O Si Si O Si O O O O Si O Si O O O O Si O Si O O Si Si Si O O O O Si O O Si O O O Si O O O Si O Si O O O O O O O Si Si O O O O O O O Si Si Si O Si O O Si O O Hf Hf Hf Hf Hf O O O Hf Hf O Hf Hf O O O O O O Hf O O O O O O Hf Hf O Hf O O O O O O Hf O O O Hf O Hf O Hf Hf O O O O O Hf O Hf O O O O O Hf Hf O Hf Hf O O O O O O O O O Ce Ce O Ce O Ce Ce O O O O Ga O Ga O O Ce O O O O O", "tags": "11110010100100000000010111100001010100101010001010110011000111111111001122212222211122112112121211111212111212122212112122121212122112212111212211111111111111111111111", "positions_angstrom": [[7.964, 5.23, 8.582], [2.508, 0.835, 16.394], [10.253, 1.179, 11.455], [0.91, 1.803, 12.437], [0.617, 8.298, 5.609], [5.634, 7.336, 8.289], [8.258, 4.699, 18.952], [6.863, 6.361, 8.739], [4.626, 3.597, 16.184], [8.092, 10.269, 7.685], [0.619, 5.64, 5.744], [4.823, 7.615, 9.664], [3.835, 1.949, 5.118], [0.667, 4.243, 6.574], [4.625, 6.351, 7.463], [8.202, 0.136, 6.09], [4.425, 3.103, 7.36], [7.179, 9.641, 5.278], [0.771, 4.534, 8.173], [8.822, 2.155, 8.319], [4.677, 1.736, 8.198], [5.549, 3.321, 11.896], [8.435, 2.931, 6.952], [8.965, 4.69, 12.612], [7.567, 8.527, 11.509], [1.45, 3.363, 12.13], [4.334, 3.42, 10.822], [1.352, 7.004, 6.204], [7.817, 1.752, 5.967], [5.42, 7.312, 5.117], [9.778, 3.491, 6.252], [9.567, 8.994, 9.712], [3.579, 0.453, 5.761], [10.236, 3.916, 15.561], [2.006, 3.444, 6.142], [4.34, 6.456, 10.751], [9.753, 10.49, 5.61], [1.272, 7.04, 7.838], [2.862, 6.891, 11.283], [5.799, 8.831, 5.683], [1.284, 4.177, 13.52], [2.869, 7.014, 5.656], [0.397, 0.719, 10.021], [7.788, 0.97, 8.733], [6.238, 1.427, 8.522], [0.658, 9.84, 6.106], [8.393, 4.526, 10.005], [2.009, 0.063, 5.552], [9.281, 6.063, 8.121], [0.725, 9.852, 7.715], [7.816, 0.348, 10.208], [7.173, 6.746, 13.859], [3.978, 0.544, 7.339], [3.627, 3.347, 5.964], [1.371, 7.502, 11.05], [1.588, 8.85, 10.119], [5.976, 8.555, 7.276], [4.214, 4.76, 5.365], [7.401, 4.099, 7.475], [6.824, 9.685, 18.212], [1.183, 9.409, 14.572], [4.176, 2.219, 9.697], [9.312, 3.928, 11.204], [0.319, 6.021, 8.656], [8.558, 9.557, 10.858], [5.424, 6.496, 11.953], [0.487, 9.726, 9.321], [9.094, 2.317, 11.33], [4.566, 9.791, 5.2], [4.319, 6.324, 5.86], [4.518, 7.714, 14.222], [0.492, 6.421, 10.185], [6.872, 4.417, 22.351], [9.459, 2.663, 23.45], [4.209, 9.666, 23.443], [2.562, 4.217, 18.662], [9.461, 9.663, 23.447], [8.312, 0.917, 23.875], [5.463, 6.164, 21.867], [2.741, 6.166, 22.062], [1.625, 4.416, 22.354], [5.735, 6.208, 19.75], [4.322, 4.743, 19.446], [10.227, 2.569, 19.765], [9.458, 6.162, 23.449], [5.503, 4.419, 23.826], [9.494, 7.898, 19.61], [1.343, 4.317, 20.239], [0.252, 7.918, 23.816], [9.323, 0.821, 19.653], [8.825, 8.5, 16.18], [1.625, 7.917, 22.346], [1.196, 9.587, 18.235], [8.311, 4.416, 23.878], [6.423, 7.47, 16.434], [0.252, 4.412, 23.824], [9.451, 5.65, 18.01], [3.566, 2.336, 19.156], [8.296, 6.507, 16.472], [2.36, 0.85, 18.424], [0.527, 7.746, 12.397], [6.874, 7.911, 22.348], [4.886, 10.015, 13.0], [2.738, 2.668, 22.066], [6.18, 1.007, 20.117], [4.416, 7.599, 19.261], [5.602, 3.157, 17.441], [0.214, 2.658, 21.868], [5.488, 2.785, 19.473], [7.993, 6.162, 22.056], [6.69, 7.918, 20.311], [5.459, 2.674, 21.866], [6.875, 0.916, 22.348], [2.738, 9.667, 22.054], [2.644, 8.065, 18.48], [5.501, 0.918, 23.815], [10.377, 9.64, 19.8], [5.594, 9.56, 19.664], [8.312, 7.909, 23.875], [7.239, 0.993, 15.917], [7.988, 2.668, 22.061], [3.062, 7.92, 23.873], [1.312, 0.931, 20.215], [4.209, 2.668, 23.452], [1.49, 7.921, 20.251], [1.623, 0.916, 22.348], [1.783, 6.145, 18.39], [3.062, 0.915, 23.874], [5.093, 10.08, 15.696], [0.211, 9.667, 21.862], [5.503, 7.917, 23.819], [7.027, 9.487, 16.297], [6.122, 8.25, 12.962], [3.061, 4.42, 23.883], [4.21, 6.167, 23.452], [0.124, 6.264, 19.71], [5.461, 9.662, 21.859], [10.117, 1.376, 15.697], [9.348, 4.596, 20.196], [6.82, 4.312, 20.156], [0.218, 6.162, 21.869], [3.745, 9.963, 18.864], [0.252, 0.911, 23.822], [7.985, 9.664, 22.066], [9.526, 10.311, 12.04], [6.028, 1.084, 13.944], [3.304, 9.468, 14.899], [1.048, 2.637, 18.155], [6.574, 4.799, 13.466], [7.397, 2.762, 13.982], [9.853, 8.633, 14.069], [1.316, 2.423, 15.544], [3.36, 7.775, 16.608], [9.835, 6.563, 14.884], [8.497, 3.164, 18.393], [4.66, 2.544, 14.948], [4.799, 6.859, 15.834], [3.068, 3.797, 16.693], [10.179, 5.001, 14.044], [2.955, 3.297, 11.679], [0.438, 3.978, 11.016], [8.392, 2.735, 16.078], [7.327, 9.526, 14.092], [4.308, 4.931, 10.153], [7.728, 4.816, 15.576], [7.126, 5.762, 18.294], [4.994, 5.059, 15.495]]}, "structure_after_r2SCAN": {"cell_angstrom": [10.5, 10.5, 29.0], "elements": "Si O Si O O Si Si O Si O O O O Si O Si O O O O Si O Si O O Si Si Si O O O O Si O O Si O O O Si O O O Si O Si O O O O O O O Si Si O O O O O O O Si Si Si O Si O O Si O O Hf Hf Hf Hf Hf O O O Hf Hf O Hf Hf O O O O O O Hf O O O O O O Hf Hf O Hf O O O O O O Hf O O O Hf O Hf O Hf Hf O O O O O Hf O Hf O O O O O Hf Hf O Hf Hf O O O O O O O O O Ce Ce O Ce O Ce Ce O O O O Ga O Ga O O Ce O O O O O", "tags": "11110010100100000000010111100001010100101010001010110011000111111111001122212222211122112112121211111212111212122212112122121212122112212111212211111111111111111111111", "positions_angstrom": [[7.962, 5.232, 8.567], [2.441, 0.734, 16.128], [10.236, 1.146, 11.437], [0.86, 1.798, 12.451], [0.617, 8.298, 5.609], [5.634, 7.336, 8.289], [8.129, 4.587, 18.711], [6.863, 6.361, 8.739], [4.512, 3.487, 15.902], [8.092, 10.269, 7.685], [0.619, 5.64, 5.744], [4.803, 7.584, 9.657], [3.835, 1.949, 5.118], [0.667, 4.243, 6.574], [4.625, 6.351, 7.463], [8.202, 0.136, 6.09], [4.425, 3.103, 7.36], [7.179, 9.641, 5.278], [0.771, 4.534, 8.173], [8.822, 2.155, 8.319], [4.677, 1.736, 8.198], [5.532, 3.215, 11.79], [8.435, 2.931, 6.952], [8.965, 4.66, 12.541], [7.577, 8.436, 11.363], [1.43, 3.35, 12.075], [4.292, 3.35, 10.77], [1.352, 7.004, 6.204], [7.817, 1.752, 5.967], [5.42, 7.312, 5.117], [9.778, 3.491, 6.252], [9.594, 8.974, 9.662], [3.579, 0.453, 5.761], [10.132, 3.753, 15.382], [2.006, 3.444, 6.142], [4.317, 6.368, 10.682], [9.753, 10.49, 5.61], [1.272, 7.04, 7.838], [2.859, 6.817, 11.245], [5.799, 8.831, 5.683], [1.28, 4.21, 13.426], [2.869, 7.014, 5.656], [0.425, 0.697, 10.026], [7.788, 0.97, 8.733], [6.238, 1.427, 8.522], [0.658, 9.84, 6.106], [8.379, 4.502, 9.974], [2.009, 0.063, 5.552], [9.278, 6.06, 8.104], [0.725, 9.852, 7.715], [7.801, 0.31, 10.19], [7.191, 6.739, 13.738], [3.978, 0.544, 7.339], [3.627, 3.347, 5.964], [1.381, 7.464, 11.025], [1.613, 8.82, 10.111], [5.976, 8.555, 7.276], [4.214, 4.76, 5.365], [7.401, 4.099, 7.475], [6.682, 9.65, 17.95], [1.044, 9.466, 14.428], [4.112, 2.143, 9.672], [9.307, 3.885, 11.148], [0.312, 6.019, 8.644], [8.562, 9.511, 10.79], [5.451, 6.355, 11.833], [0.516, 9.709, 9.316], [9.074, 2.276, 11.287], [4.566, 9.791, 5.2], [4.319, 6.324, 5.86], [4.452, 7.608, 13.958], [0.471, 6.4, 10.176], [6.742, 4.314, 22.06], [9.329, 2.56, 23.158], [4.079, 9.563, 23.151], [2.449, 4.097, 18.373], [9.331, 9.56, 23.156], [8.182, 0.814, 23.584], [5.332, 6.061, 21.575], [2.611, 6.062, 21.771], [1.495, 4.313, 22.062], [5.596, 6.11, 19.465], [4.205, 4.62, 19.161], [10.118, 2.455, 19.491], [9.328, 6.059, 23.158], [5.373, 4.316, 23.535], [9.385, 7.782, 19.306], [1.222, 4.193, 19.941], [0.122, 7.815, 23.524], [9.214, 0.707, 19.367], [8.668, 8.444, 15.991], [1.495, 7.814, 22.055], [1.076, 9.485, 17.935], [8.181, 4.313, 23.586], [6.243, 7.399, 16.232], [0.122, 4.309, 23.532], [9.324, 5.516, 17.751], [3.463, 2.217, 18.872], [8.136, 6.439, 16.273], [2.257, 0.734, 18.163], [0.562, 7.706, 12.38], [6.744, 7.808, 22.056], [4.843, 9.922, 12.72], [2.608, 2.565, 21.774], [6.042, 0.902, 19.843], [4.299, 7.475, 18.906], [5.497, 3.047, 17.15], [0.084, 2.555, 21.576], [5.373, 2.676, 19.199], [7.863, 6.059, 21.764], [6.552, 7.814, 20.015], [5.329, 2.571, 21.575], [6.745, 0.813, 22.056], [2.608, 9.564, 21.763], [2.507, 7.956, 18.186], [5.371, 0.815, 23.523], [10.263, 9.525, 19.505], [5.458, 9.454, 19.395], [8.182, 7.806, 23.584], [7.044, 0.912, 15.641], [7.858, 2.565, 21.77], [2.932, 7.817, 23.582], [1.194, 0.828, 19.93], [4.079, 2.565, 23.161], [1.373, 7.818, 19.954], [1.493, 0.813, 22.057], [1.675, 6.023, 18.106], [2.932, 0.812, 23.582], [4.94, 9.99, 15.426], [0.081, 9.564, 21.571], [5.372, 7.814, 23.527], [6.847, 9.42, 16.051], [6.079, 8.184, 12.776], [2.931, 4.316, 23.592], [4.08, 6.064, 23.16], [0.012, 6.141, 19.421], [5.331, 9.559, 21.568], [9.936, 1.207, 15.504], [9.226, 4.494, 19.945], [6.707, 4.216, 19.876], [0.088, 6.058, 21.578], [3.614, 9.834, 18.595], [0.122, 0.808, 23.53], [7.855, 9.56, 21.774], [9.507, 10.265, 11.991], [5.951, 1.046, 13.627], [3.19, 9.361, 14.605], [0.937, 2.506, 17.861], [6.581, 4.75, 13.342], [7.354, 2.701, 13.782], [9.749, 8.579, 13.992], [1.164, 2.233, 15.297], [3.17, 7.68, 16.274], [9.795, 6.502, 14.823], [8.35, 3.044, 18.164], [4.576, 2.448, 14.661], [4.646, 6.762, 15.58], [2.956, 3.667, 16.406], [10.162, 4.955, 13.984], [2.935, 3.216, 11.656], [0.429, 3.91, 10.929], [8.255, 2.598, 15.896], [7.245, 9.473, 13.875], [4.243, 4.85, 10.08], [7.636, 4.734, 15.374], [7.01, 5.657, 18.031], [4.895, 4.964, 15.244]]}, "run_times": ["melt and quench of 2 cells with the learned potential PET-MAD, 64 runs (167 atoms): 2,063 to 5,001 s each on 4 vCPUs (AMD EPYC, Intel Xeon).", "r²SCAN relaxation, 128 runs (167 atoms): 434 to 13,799 s each on 16 vCPUs (AMD EPYC, Intel Xeon).", "HSE06 single point, 4 runs (167 atoms): 563 to 1,136 s each on 16 vCPUs (AMD EPYC, Intel Xeon)."]}